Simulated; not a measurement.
{"formula": "Rb3K2NpO6", "space_group": "C2/m", "property": "refractive index and optical absorption", "method": {"name": "r²SCAN by independent particles, moved to HSE06's gap, without excitons, local fields, phonons or spin–orbit coupling", "program": "dft", "known_error": "In our tests on 54 crystals with direct gaps over 1.2 eV, it missed the refractive index measured below the gap by 3% on average, while Abbe numbers were about a quarter too high, and absorption near the edge was often only half the measured."}, "notes": ["The onsets share the error of HSE06's gap. In our three tests on gaps that end in an empty f level, HSE06 without spin–orbit coupling lay 0 to 1.1 eV above the measured optical gap.", "Coordinates of k are in the reciprocal axes of the conventional cell.", "The remaining notes are on the crystal's structure and ground state.", "Where empty 5f levels set the gap, that in r²SCAN can be far narrower than a hybrid functional's, and we haven't tested it against measurement.", "With spin–orbit coupling a gap in r²SCAN is usually too narrow, so it needn't be nearer the real one than the gap without."], "caution": "Some of these results are doubtful; see the notes after them.", "values": {"refractive_index_at_long_wavelengths": 1.8, "electronic_permittivity": 3.24, "refractive_index_at_589_nm": 1.85, "refractive_index_at_589_nm_by_polarisation": {"along a": 1.84, "along b": 1.84, "perpendicular to the ab plane": 1.86}, "birefringence_at_long_wavelengths": 0.017, "birefringence_at_589_nm": 0.019, "abbe_number": 24, "onset_of_direct_absorption_at_1_per_μm_eV": 4.33, "onset_above_band_gap_eV": 1.0, "onset_of_direct_absorption_at_10_per_μm_eV": 4.45, "direct_absorption_at_589_nm_per_μm": 0, "efficiency_of_an_ideal_solar_cell_0.5_μm_thick_by_direct_absorption_percent": 0.3}, "structure": {"cell": {"a": 6.565, "b": 11.238, "c": 6.605, "beta": 109.2}, "sites": [["Rb", "2a", 0, 0, 0], ["Rb", "4g", 0, 0.3253, 0], ["K", "4h", 0, 0.1654, 0.5], ["Np", "2d", 0, 0.5, 0.5], ["O", "4i", 0.3127, 0, 0.6912], ["O", "8j", 0.1901, 0.3722, 0.6888]], "relaxed_in": "r²SCAN", "starting_structure": "a calculated one from the Alexandria database"}, "ground_state": {"method": "r²SCAN", "program": "dft", "energy_above_hull_meV_per_atom": 0, "magnetic_order": "none"}, "notes_on_the_results": {"notes": ["Every transition is moved up by 1.73 eV, which makes the least direct gap 3.35 eV, as in HSE06. That is also its band gap, to within 0.02 eV.", "The transition across r²SCAN's least direct gap, at the zone-boundary point k = (0.5, 0.5, −0.5), is forbidden or nearly so: its Kane energy 2|p|²/m is under 0.01 eV. No transition at that point up to 3.0 eV higher has a mean Kane energy of 1 eV.", "Direct absorption that is under 1 per μm, but can still matter in a thick piece, begins at the least direct gap of 3.35 eV.", "The polarisations' onsets lie close together: their spread, from where one reaches 1 per μm to where all do, is 0.04 eV.", "Up to 10 eV, the mean ε₂, smoothed by 0.1 eV, has peaks of 6.0 at 4.7 eV, 1.3 at 6.1 eV, 5.6 at 7.3 eV and 6.4 at 8.4 eV.", "The shift exceeds the gap that it corrects, so the strength of the absorption near the edge is uncertain. With an empty 5f shell, the real absorption can begin far under HSE06's gap. UO₃'s begins about 1 eV under it (Wei et al., Chem. Sci. 16, 6744, 2025), and uranyl salts absorb from 2.5 eV (Skrodzki et al., Sci. Rep. 8, 11629, 2018), though our HSE06 gives UO₂F₂ a gap of 5.0 eV. If p, d or f levels of Np form a band edge, spin–orbit coupling mixes them, which can brighten a weak or forbidden transition, though not one that parity forbids. r²SCAN misplaces the f levels of Np, so the transitions from or to them are unreliable.", "Spin–orbit coupling, which is left out, narrows the least direct gap by 0.40 eV, and may move the onsets by as much. A solar cell's efficiency could be far from this one."]}, "run_times": {"this_property": ["HSE06 single point with band energies (12 atoms, 36 k-points, bands at 4 k-points): 1.9 min on 16 vCPUs (Intel Xeon).", "r²SCAN single point with independent-particle optics, 2 runs (12 atoms, 84 k-points): 32 s (1 k-point for the optics, 32 empty bands) and 9.6 min (58 empty bands, k·p interpolation between the k-points) on 4 vCPUs (Intel Xeon).", "Together these used 71 vCPU-minutes."]}}